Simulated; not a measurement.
{"formula": "CrTa2Se4", "space_group": "C2/m", "property": "band gap", "method": {"name": "HSE06, without phonons or spin–orbit coupling", "program": "dft", "known_error": "In our tests HSE06 left no gap in two magnets that are measured to have one of about 1 eV or more."}, "notes": ["The calculation keeps the crystal's symmetry, so it could miss a gap that needs orbitals or charges to order, or atoms to pair.", "The remaining notes are on the crystal's structure and ground state.", "Without a U, r²SCAN can turn an insulating sulfide or selenide with moments into a metal, as r²SCAN did GaV₄S₈ in our tests, though most such metals had no gap in HSE06 either.", "r²SCAN can give a metal moments that are too large, or that the real one lacks, and can choose the wrong order.", "r²SCAN puts the magnetic metals Cr, Fe and Co too low in energy beside many of their compounds, so this crystal's energy above the hull may be too high."], "values": {"band_gap_eV": 0.0}, "structure": {"cell": {"a": 13.846, "b": 3.489, "c": 6.328, "beta": 114.89}, "sites": [["Cr", "2a", 0, 0, 0], ["Ta", "4i", 0.256, 0, 0.3226], ["Se", "4i", 0.1025, 0, 0.453], ["Se", "4i", 0.3606, 0, 0.0183]], "relaxed_in": "r²SCAN", "starting_structure": "a guess, made by putting other elements into a known structure and scaling its cell"}, "ground_state": {"method": "r²SCAN", "program": "dft", "energy_above_hull_meV_per_atom": 35, "band_gap_eV": 0.0, "band_gap_with_spin_orbit_eV": 0.0, "magnetic_order": "antiferromagnetic"}, "run_times": {"this_property": ["HSE06 single point with band energies, 2 runs (14 atoms, 54 k-points, bands at 8 k-points, spin-polarised): 1.9 to 3.8 min each on 16 vCPUs (Intel Xeon).", "PBEsol+U single point, 2 runs (14 atoms, 12 k-points, spin-polarised): 6 to 9 s each on 4 vCPUs (AMD EPYC).", "PBEsol+U search for the lowest filling of the orbitals (14 atoms, 12 k-points, spin-polarised, light settings): 4.4 min on 4 vCPUs (AMD EPYC).", "Together these used 1.8 vCPU-hours."]}}